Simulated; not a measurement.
{"formula": "HgCdCl2", "space_group": "R-3m", "property": "electric field gradients and quadrupole couplings", "method": {"name": "r²SCAN+rVV10", "program": "dft", "known_error": "These runs use's own PAW data, which differ from the ground state's."}, "notes": ["The gradients are for atoms at rest. Vzz is the tensor's principal value of largest size. A coupling is the size of eQVzz/h, for the isotope's tabulated quadrupole moment Q (Stone, IAEA, INDC(NDS)-0833, 2021).", "Spin–orbit coupling is left out, which can move the gradients at and beside Hg. In our tests it moved some heavy elements' by next to nothing, and Bi's in Bi₂Se₃ by over half.", "We haven't compared a gradient at Hg with measurement, so the known error doesn't cover it.", "The remaining notes are on the crystal's structure and ground state.", "The gap of a halide in r²SCAN+rVV10 is typically 25 to 35% too narrow, by our tests."], "values": {"sites": {"Hg": {"Vzz_1e21_V_per_m2": 3.58, "asymmetry": 0.0, "Vzz_axis": "along c", "isotope": "201Hg", "quadrupole_coupling_size_MHz": 33.5, "highest_NQR_line_MHz": 16.7}, "Cd": {"Vzz_1e21_V_per_m2": 1.04, "asymmetry": 0.0}, "Cl": {"Vzz_1e21_V_per_m2": -1.71, "asymmetry": 0.0, "isotope": "35Cl", "quadrupole_coupling_size_MHz": 3.38, "highest_NQR_line_MHz": 1.69}}}, "structure": {"cell": {"a": 3.772, "c": 26.959}, "sites": [["Hg", "3a", 0, 0, 0], ["Cd", "3b", 0, 0, 0.5], ["Cl", "6c", 0, 0, 0.2212]], "relaxed_in": "r²SCAN+rVV10", "starting_structure": "a calculated one from the Alexandria database"}, "ground_state": {"method": "r²SCAN+rVV10", "program": "dft", "energy_above_hull_meV_per_atom": 77, "magnetic_order": "none"}, "notes_on_the_results": {"notes": ["The remaining notes are on the crystal's structure and ground state.", "The crystal's relaxation began in space group C2/m with 4 atoms in the primitive cell, and ended within 0.03 Å of the higher symmetry of space group R-3m."]}, "run_times": {"this_property": ["r²SCAN+rVV10 single point with electric field gradients (4 atoms, 400 k-points): 21 s on 4 vCPUs (Intel Xeon)."]}}